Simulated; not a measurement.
{"formula": "Y4ZnS2", "space_group": "Cmcm", "property": "relaxed structure and formation energy", "method": {"name": "r²SCAN", "program": "dft", "known_error": "On compounds other than oxides and halides in our tests, it missed measured formation enthalpies by 0.06 eV per atom and volumes by 1.6% on average. Its competing phases and elements may have used any of our builds. Put on one zero, their energies agreed within 0.13 meV per atom in nine of ten, but about one magnetic run in fifty ended in another state."}, "notes": ["A learned potential took the relaxation's first steps, and DFT finished it. No distortion of lower symmetry was looked for, except any that an order of spins or orbitals brings, so the crystal may be unstable against one.", "The hull is built from a list of measured and predicted phases of these elements, in the same method. Most of those were relaxed by a learned potential and then loosely by DFT, which in a few left the potential's cell as it was.", "In our tests the cohesive energies of 22 transition metals missed by 0.4 eV per atom on average, and a compound carries its elements' errors in proportion.", "The states at the Fermi level are averaged over about 0.1 eV.", "A label such as Y1 counts that element's sites, in the structure's order.", "The formation energy is relative to hcp Y (ferromagnetic in r²SCAN, unlike the real metal; the moments lower that metal by about 40 meV per Y atom), hcp Zn and orthorhombic S₈.", "Our list of phases has no other structure of this formula, so none was compared."], "structure": {"cell": {"a": 3.924, "b": 12.783, "c": 13.494}, "sites": [["Y", "4a", 0, 0, 0], ["Y", "4c", 0, 0.4406, 0.25], ["Y", "8f", 0, 0.2708, 0.6208], ["Zn", "4c", 0, 0.1133, 0.25], ["S", "8f", 0, 0.3643, 0.0594]], "relaxed_in": "r²SCAN", "before_relaxation": {"source": "a calculated one from the Alexandria database", "space_group": "Cmcm", "cell": {"a": 3.941, "b": 12.787, "c": 13.508}, "sites": [["Y", "4a", 0, 0, 0], ["Y", "4c", 0, 0.441, 0.25], ["Y", "8f", 0, 0.2708, 0.6198], ["Zn", "4c", 0, 0.1135, 0.25], ["S", "8f", 0, 0.3645, 0.0601]]}}, "values": {"formation_energy_eV_per_atom": -1.435, "energy_above_hull_meV_per_atom": 1, "cohesive_energy_eV_per_atom": 4.84, "band_gap_eV": 0.0, "states_at_fermi_level_per_eV_per_atom": 0.74, "unenhanced_sommerfeld_coefficient_mJ_per_K2_per_mol_of_atoms": 1.75, "density_g_per_cm3": 4.76, "volume_Å3_per_atom": 24.17, "magnetic_order": "none", "dimensions_of_bonding": 3, "is_polar": false, "nearest_neighbours_Å": {"Y–S": 2.71, "Y–Zn": 2.95}, "neighbours": {"Y1": "4 S at 2.74 Å and 2 Zn at 3.67 Å [YS₄ square]", "Y2": "2 S at 2.75 Å and 2 Zn at 2.95 Å", "Y3": "3 S (1 at 2.71 and 2 at 2.74 Å), 2 Zn at 3.01 Å and 1 Y at 3.49 Å", "Zn": "8 Y (2 at 2.95, 4 at 3.01 and 2 at 3.67 Å)", "S": "6 Y (1 at 2.71, 4 at 2.74 and 1 at 2.75 Å) [SY₆ octahedron, angles 87 to 93°]"}, "shortest_distances_of_other_pairs_Å": {"Zn–Zn": 3.92}, "lowest_mixture_of_other_formulas": [{"formula": "Y6ZnS4", "space_group": "Cmcm", "share_of_atoms": 0.786, "formation_energy_eV_per_atom": -1.754, "structure_is_from": "Alexandria"}, {"formula": "Y2Zn", "space_group": "Pnma", "share_of_atoms": 0.214, "formation_energy_eV_per_atom": -0.273, "structure_is_from": "OQMD"}], "energy_above_that_mixture_meV_per_atom": 1}, "notes_on_the_results": {"notes": ["Through its 4 S, Y1 shares edges with 4 Y, and corners with 12 Y (Y–S–Y 91 to 179°). Through its 2 S, Y2 shares corners with 10 Y (Y–S–Y 87 to 175°). Through its 3 S, Y3 shares edges with 3 Y, and corners with 9 Y (Y–S–Y 87 to 179°). That count leaves out Zn.", "The relaxed crystal is itself among the listed phases, one from Alexandria.", "No lower state came from starting with parallel or opposed spins. The relaxation ended with a net 0.28 μB in its cell of 14 atoms, which counts as only a trace, so the final run had no spin."]}, "run_times": {"relaxation_and_ground_state": ["The learned potential PET-MAD, first guess at the structure, which DFT may not use (14 atoms): 16 s on 4 vCPUs (Intel Xeon).", "r²SCAN single point, 11 runs (14 atoms): from 10 s (96 k-points, light settings) to 99 s (96 k-points, spin-polarised, light settings) on 4 vCPUs, summing to 6.5 min.", "r²SCAN single point (28 atoms, 48 k-points, spin-polarised, light settings): 5 s on one H100 GPU.", "r²SCAN relaxation (14 atoms, 180 k-points, spin-polarised, 4 steps): 34 s on 16 vCPUs (AMD EPYC).", "r²SCAN relaxation (14 atoms, 180 k-points, spin-polarised, 4 steps): 5 s on one H100 GPU.", "r²SCAN single point with band energies (14 atoms, 180 k-points, bands at 124 k-points): 21 s on 4 vCPUs (AMD EPYC 9R45).", "Together these used 38 vCPU-minutes and 9 s of an H100."]}}